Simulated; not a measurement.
{"formula": "NiRh2Pt", "space_group": "I-4m2", "property": "plasma frequency and Fermi velocity", "method": {"name": "r²SCAN", "program": "The DFT code and BoltzTraP2 26.3.1", "known_error": "In our tests on 28 metals, its plasma frequencies missed the measured ones by 13% in the median and were mostly too high, most of all in the magnets Fe and FeSn, at 1.7 and 2.6 times the measured."}, "notes": ["BoltzTraP2 interpolated the bands from 16913 irreducible k-points. The sums over the Fermi surface are at 300 K, without spin–orbit coupling. The plasma frequency is Drude's, unscreened. All electrons are taken to have one mean free path λ, which isn't calculated. Correlations that make electrons heavier are left out.", "These are the figures of the magnetic order that is given, and can change much with that order.", "The remaining notes are on the crystal's structure and ground state.", "r²SCAN can give a metal moments that are too large, or that the real one lacks, and can choose the wrong order."], "values": {"plasma_frequency_eV": 5.4, "rms_fermi_velocity_1e5_m_per_s": 3.52, "resistivity_times_mean_free_path_1e-16_ohm_m2": 7.06, "lowest_plasma_frequency_eV": 4.43, "highest_plasma_frequency_eV": 5.82, "resistivity_times_mean_free_path_along_best_axis_1e-16_ohm_m2": 6.39, "resistivity_times_mean_free_path_along_worst_axis_1e-16_ohm_m2": 8.96, "spin_polarisation_of_current_percent": -32}, "structure": {"cell": {"a": 3.779, "c": 7.54}, "sites": [["Ni", "2a", 0, 0, 0], ["Rh", "2b", 0, 0, 0.5], ["Rh", "2c", 0, 0.5, 0.25], ["Pt", "2d", 0, 0.5, 0.75]], "relaxed_in": "r²SCAN", "starting_structure": "a calculated one from the Alexandria database"}, "ground_state": {"method": "r²SCAN", "program": "dft", "energy_above_hull_meV_per_atom": 28, "magnetic_order": "ferromagnetic"}, "notes_on_the_results": {"notes": ["The plasma frequency is 5.82 eV in the ab plane and 4.43 along c, with a root mean square of 5.40.", "The resistivity times λ is 6.39 × 10⁻¹⁶ Ω m² in the ab plane and 8.96 along c, with a harmonic mean of 7.06.", "The mean plasma frequency is 3.15 eV for the majority spin and 4.38 eV for the minority spin, which add in squares. In these sums the two spins have 0.56 and 0.66 states per eV and atom, with root-mean-square velocities of 3.03 and 3.88 × 10⁵ m/s. With one relaxation time, the current's spin polarisation is 32%, in favour of the minority spin."]}, "run_times": {"this_property": ["r²SCAN single point with band energies, 39 runs (4 atoms, 3,888 k-points, spin-polarised): from 14 s (bands at 163 k-points) to 28 s (bands at 846 k-points) on 16 vCPUs (AMD EPYC), summing to 15 min.", "BoltzTraP2, band interpolation and Boltzmann transport, 4 runs (4 atoms): from 11 s (13 bands, 163 irreducible k-points) to 50 s (14 bands, 2,041 irreducible k-points) on 4 vCPUs (AMD EPYC), summing to 96 s.", "BoltzTraP2, band interpolation and Boltzmann transport, 2 runs (4 atoms, 14 bands): 2.5 min (5,517 irreducible k-points) and 32 min (16,913 irreducible k-points) on 32 vCPUs (AMD EPYC).", "Together these used 23 vCPU-hours."]}}